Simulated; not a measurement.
{"formula": "In3Ga3Sn8", "space_group": "Immm", "property": "plasma frequency and Fermi velocity", "method": {"name": "r²SCAN", "program": "The DFT code and BoltzTraP2 26.3.1", "known_error": "In our tests on 28 metals, its plasma frequencies missed the measured ones by 13% in the median and were mostly too high, most of all in the magnets Fe and FeSn, at 1.7 and 2.6 times the measured."}, "notes": ["BoltzTraP2 interpolated the bands from 5040 irreducible k-points. The sums over the Fermi surface are at 300 K, without spin–orbit coupling. The plasma frequency is Drude's, unscreened. All electrons are taken to have one mean free path λ, which isn't calculated. Correlations that make electrons heavier are left out.", "The remaining notes are on the crystal's structure and ground state.", "r²SCAN puts grey tin, the reference for Sn, about 0.1 eV per atom too far below white tin, the metal (against the real difference in Mehl et al., arXiv:2010.07168). So a metal's formation energy can be about 0.1 eV too high for each Sn atom, as our fit to measured intermetallics also finds, with a wide scatter. That changes its energy above the hull only where elemental Sn is a competing phase."], "caution": "The crystal's structure or ground state is in some doubt; see the notes after the results.", "values": {"plasma_frequency_eV": 5.83, "rms_fermi_velocity_1e5_m_per_s": 8.6, "resistivity_times_mean_free_path_1e-16_ohm_m2": 13.3, "lowest_plasma_frequency_eV": 5.71, "highest_plasma_frequency_eV": 6.0, "resistivity_times_mean_free_path_along_best_axis_1e-16_ohm_m2": 12.5, "resistivity_times_mean_free_path_along_worst_axis_1e-16_ohm_m2": 13.8}, "structure": {"cell": {"a": 4.261, "b": 11.953, "c": 14.371}, "sites": [["In", "2a", 0, 0, 0], ["In", "4i", 0, 0, 0.2324], ["Ga", "2d", 0.5, 0, 0.5], ["Ga", "4h", 0, 0.1332, 0.5], ["Sn", "8l", 0, 0.3445, 0.1593], ["Sn", "8l", 0, 0.3363, 0.3872]], "relaxed_in": "r²SCAN", "starting_structure": "a calculated one from the Alexandria database"}, "ground_state": {"method": "r²SCAN", "program": "dft", "energy_above_hull_meV_per_atom": 135, "magnetic_order": "none"}, "notes_on_the_results": {"notes": ["The plasma frequency is 6.00 eV along a, 5.77 along c and 5.71 along b, with a root mean square of 5.83. On their own k-mesh, these sums have 0.46 states per eV and atom at the Fermi level.", "The resistivity times λ is 12.5 × 10⁻¹⁶ Ω m² along a, 13.6 along c and 13.8 along b, with a harmonic mean of 13.3.", "The remaining notes are on the crystal's structure and ground state.", "The crystal's relaxation moved far from the starting structure."]}, "run_times": {"this_property": ["r²SCAN single point with band energies, 15 runs (14 atoms, 135 k-points): from 14 s (bands at 44 k-points) to 2.4 min (bands at 1,260 k-points) on 16 vCPUs, summing to 14 min.", "BoltzTraP2, band interpolation and Boltzmann transport, 5 runs (14 atoms, 12 bands): from 6 s (44 irreducible k-points) to 30 s (1,781 irreducible k-points) on 4 vCPUs, summing to 75 s.", "BoltzTraP2, band interpolation and Boltzmann transport (14 atoms, 12 bands, 5,040 irreducible k-points): 88 s on 32 vCPUs (AMD EPYC).", "Together these used 4.5 vCPU-hours."]}}